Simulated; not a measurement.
{"formula": "K2Sc2PuS6", "space_group": "C2/m", "property": "electric field gradients and quadrupole couplings", "method": {"name": "r²SCAN+rVV10", "program": "dft", "known_error": "In our tests on 74 crystals, none a known magnet or with a U, 83 quadrupole couplings lay typically 10% from the measured ones, but small ones can be far off, and in four salts with nearly degenerate d orbitals Fe's Mössbauer splittings were mostly 1.6 to 3 times too large."}, "notes": ["The gradients are for atoms at rest. Vzz is the tensor's principal value of largest size. A coupling is the size of eQVzz/h, for the isotope's tabulated quadrupole moment Q (Stone, IAEA, INDC(NDS)-0833, 2021). A site's number counts its element's sites in the structure's order.", "Spin–orbit coupling is left out, which can move the gradients at and beside Pu. In our tests it moved some heavy elements' by next to nothing, and Bi's in Bi₂Se₃ by over half.", "The remaining notes are on the crystal's structure and ground state.", "A partly filled 5f shell has several states in r²SCAN, and a calculation can end in one that is up to 0.1 eV per atom above the lowest, with another gap and another ranking of the magnetic orders.", "r²SCAN puts the filled 5f levels of plutonium too high and the empty ones too low, so the real gap may be much wider than r²SCAN's.", "r²SCAN+rVV10 can choose the wrong magnetic order, or give one to a crystal that really has none."], "caution": "The crystal's structure or ground state is in some doubt; see the notes after the results.", "structure": {"cell": {"a": 6.597, "b": 11.556, "c": 7.71, "beta": 106.75}, "sites": [["K", "4g", 0, 0.1657, 0], ["Sc", "4h", 0, 0.3331, 0.5], ["Pu", "2c", 0, 0, 0.5], ["S", "4i", 0.2778, 0, 0.3068], ["S", "8j", 0.2336, 0.1718, 0.6923]], "relaxed_in": "r²SCAN+rVV10", "starting_structure": "a calculated one from the Alexandria database"}, "values": {"sites": {"K": {"Vzz_1e21_V_per_m2": -2.08, "asymmetry": 0.01, "isotope": "39K", "quadrupole_coupling_size_MHz": 3.03, "highest_NQR_line_MHz": 1.51}, "Sc": {"Vzz_1e21_V_per_m2": 0.48, "asymmetry": 0.58, "Vzz_axis": "at 50° to its shortest bond (to S)", "isotope": "45Sc", "quadrupole_coupling_size_MHz": 2.55, "highest_NQR_line_MHz": 0.527}, "Pu": {"Vzz_1e21_V_per_m2": null}, "S1": {"Vzz_1e21_V_per_m2": 1.23, "asymmetry": 0.36, "isotope": "33S", "quadrupole_coupling_size_MHz": 2.06, "highest_NQR_line_MHz": 1.05}, "S2": {"Vzz_1e21_V_per_m2": 1.23, "asymmetry": 0.11, "isotope": "33S", "quadrupole_coupling_size_MHz": 2.06, "highest_NQR_line_MHz": 1.03}}}, "ground_state": {"method": "r²SCAN+rVV10", "program": "dft", "energy_above_hull_meV_per_atom": 20, "magnetic_order": "ferromagnetic", "kind_of_order_is_decided_in_this_method": false}, "notes_on_the_results": {"notes": ["In 10²¹ V/m², Vzz comes out as −24.4 (asymmetry 0.77) at Pu. That isn't given as a value, since the f shell may be partly filled, and this calculation can't be relied on for which of its orbitals are filled.", "The gradients are those of the magnetic state, whose order, uneven filling of the orbitals or slight distortion can give a site a gradient or an asymmetry that the structure's symmetry forbids. Where it makes a site's atoms differ, the largest is given. Vzz runs from −0.76 to +1.23 at S2. An NQR line leaves out the hyperfine field of that order, which would split it.", "The remaining notes are on the crystal's structure and ground state.", "The ground state's moments on plutonium are the spins alone, without the orbital moments that spin–orbit coupling brings. The real moments on plutonium, and their order, may be quite different, or they may vanish.", "The magnetic order is undecided, since the lowest states are too close to rank with confidence.", "The gap depends on the order: in r²SCAN+rVV10 and on the same k-points, another state, with opposed spins and no net moment, has a gap that is 0.16 eV wider.", "A distortion to a lower symmetry strains the crystal by up to 0.5% and shifts atoms by up to 0.01 Å, which is averaged out in the structure that is given."]}, "run_times": {"this_property": ["r²SCAN+rVV10 single point with electric field gradients (22 atoms, 90 k-points, spin-polarised): 94 s on 16 vCPUs (AMD EPYC)."]}}